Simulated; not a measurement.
{"formula": "Si2BP", "space_group": "I-42d", "property": "surface energy and band edges", "of": {"face": "(0 0 1)", "terminations": ["half a plane of BP, with 2 Si at 1.23 Å beneath it as cut", "half a plane of BP, with 2 Si at 1.23 Å beneath it as cut"]}, "method": {"name": "r²SCAN on a slab, with HSE06 for the band edges that are marked so", "program": "dft", "known_error": "In our tests on ten faces, ionisation energies were on average 0.4 eV off in HSE06 and 0.8 in r²SCAN, and up to 1.1 and 1.7 too low (MgO), and seven faces' affinities 0.3 and 0.4 eV off on average, and up to 0.9 and 1.2; the surface energy is untested."}, "notes": ["The band edges given are the crystal's own.", "Broken Si–B and Si–P bonds may be left dangling, and a face that rebonds can have a far lower energy and other band edges.", "The surface stress is rough: in our test on one face of a metal, it went from 0.8 to 1.9 N/m with the mesh and the thickness.", "The cut leaves half of one plane on each side, and a face that ends in a whole plane can have very different values.", "The cut breaks 8.1 Si–B (2.01 Å) and 8.1 Si–P (2.29 Å) bonds per nm², for the two new faces together.", "The slab's two sides end in the same planes, but their atoms may lie differently, so its energy and stress are their means, and any pair of numbers has one for each.", "The slab is bare and stoichiometric. A learned potential (PET-OMat) chose its cut and starting positions, from which r²SCAN relaxed it, with its middle held. A reconstruction may have been missed."], "caution": "Some of these results are doubtful; see the notes after them.", "structure": {"cell": {"a": 4.966, "c": 9.861}, "sites": [["Si", "8d", 0.2011, 0.25, 0.125], ["B", "4a", 0, 0, 0], ["P", "4b", 0, 0, 0.5]], "relaxed_in": "r²SCAN", "starting_structure": "a calculated one from the Alexandria database", "slab": {"atoms": 80, "thickness_A": 24.7, "surface_cell": {"a": 4.97, "b": 9.93, "gamma": 90.0}}}, "values": {"mean_surface_energy_J_per_m2": 1.91, "ionisation_energy_eV": [5.26, 5.24], "electron_affinity_eV": [4.71, 4.69], "ionisation_energy_hse06_eV": [5.49, 5.47], "electron_affinity_hse06_eV": [4.55, 4.52], "work_function_eV": [4.98, 4.95], "mean_tensile_surface_stress_averaged_over_directions_N_per_m": 2.0, "outer_atoms_move_out_from_slab_middle_A": [{"B": -0.44, "P": 0.03}, {"B": -0.41, "P": 0.04}]}, "ground_state": {"method": "r²SCAN", "program": "dft", "energy_above_hull_meV_per_atom": 38, "magnetic_order": "none"}, "notes_on_the_results": {"notes": ["Relaxing forms new B–P bonds of 1.92 Å.", "It moves B atoms by up to 1.0 Å, so the values are of a face that has rearranged, and may no longer end as it was cut.", "The slab has no gap, because its faces have states of their own or charge passes between them. Moments or a larger reconstruction could open a gap and lower the energy.", "HSE06 was run on a mesh that is coarse for a slab with no gap, so its band edges are less sure.", "Another cut of this face gives 1.81 J/m², as the mean of its two sides.", "The remaining notes are on the crystal's structure and ground state.", "At its size, the gap in r²SCAN is typically 20 to 40% too narrow, by our tests, and can be under half the real one."]}, "run_times": {"this_property": ["The learned potential PET-OMat, first guess at the structure, which DFT may not use (8 atoms): 8 s on 4 vCPUs (Intel Xeon).", "The learned potential PET-OMat, screening and relaxations of candidate slabs, 3 runs (at most 128 atoms): from 65 s (1 face) to 4.5 min (13 faces) on 16 vCPUs (AMD EPYC), summing to 7.2 min.", "r²SCAN single point, 23 runs: from 9 s (24 atoms, 25 k-points, cell with vacuum) to 4.5 min (80 atoms, 66 k-points, cell with vacuum) on 16 vCPUs, summing to 19 min.", "r²SCAN single point, 6 runs: from 12 s (8 atoms, 252 k-points) to 2.9 min (8 atoms, 1,656 k-points) on 4 vCPUs (Intel Xeon), summing to 4.8 min.", "r²SCAN single point, 5 runs: from 13 s (16 atoms, 144 k-points) to 72 s (32 atoms, 20 k-points, cell with vacuum) on 4 vCPUs, summing to 3.5 min.", "r²SCAN single point (24 atoms, 121 k-points, cell with vacuum): 22 s on 16 vCPUs (AMD EPYC).", "r²SCAN relaxation in a fixed cell (32 atoms, 16 k-points, cell with vacuum, 5 steps): 4 s on one H100 GPU.", "r²SCAN relaxation in a fixed cell (24 atoms, 25 k-points, cell with vacuum, 7 steps): 23 s on 4 vCPUs (AMD EPYC 9R45).", "r²SCAN relaxation in a fixed cell, 2 runs (cell with vacuum): 32 s (48 atoms, 10 k-points, 6 steps) and 52 s (24 atoms, 64 k-points, 3 steps) on 16 vCPUs (Intel Xeon).", "r²SCAN relaxation in a fixed cell, 10 runs (cell with vacuum): from 29 s (80 atoms, 10 k-points, 5 steps) to 76 s (40 atoms, 64 k-points, 7 steps) on 16 vCPUs, summing to 6.9 min.", "r²SCAN single point with band energies, 5 runs (cell with vacuum): from 19 s (48 atoms, 20 k-points, bands at 16 k-points) to 2.3 min (80 atoms, 20 k-points, bands at 17 k-points) on 16 vCPUs, summing to 5.4 min.", "r²SCAN single point with band energies (8 atoms, 147 k-points, bands at 1 k-point): 8 s on 4 vCPUs (Intel Xeon).", "HSE06 single point with band energies (8 atoms, 147 k-points, bands at 2 k-points): 11 s on 16 vCPUs (AMD EPYC).", "HSE06 single point, 6 runs (cell with vacuum): from 16 s (24 atoms, 12 k-points) to 90 s (48 atoms, 8 k-points) on 16 vCPUs, summing to 5.1 min.", "Together these used 13 vCPU-hours and 4 s of an H100.", "These runs were for 6 cuts of its faces together."]}}